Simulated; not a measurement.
{"formula": "MgNi2(PO4)2", "space_group": "C2/c", "property": "band gap", "method": {"name": "HSE06, without phonons or spin–orbit coupling", "program": "dft", "known_error": "In our tests on 44 magnetic insulators of 3d metals, HSE06 missed the measured gap, mostly an edge of absorption, by 0.7 eV on average, and was usually too wide."}, "notes": ["Whether the gap is direct is judged in the zone of the magnetic cell, which is twice as large as the crystal's primitive cell and folds its bands.", "Excitations within a partly filled d shell can absorb light far below this gap.", "The remaining notes are on the crystal's structure and ground state.", "r²SCAN+U can choose the wrong magnetic order, or give one to a crystal that really has none."], "caution": "The crystal's structure or ground state is in some doubt; see the notes after the results.", "structure": {"cell": {"a": 15.825, "b": 4.767, "c": 16.877, "beta": 117.7}, "sites": [["Mg", "8f", 0.1686, 0.1596, 0.1605], ["Ni", "4c", 0.25, 0.25, 0], ["Ni", "4e", 0, 0.099, 0.25], ["Ni", "8f", 0.0902, 0.1932, 0.4623], ["P", "8f", 0.0234, 0.3005, 0.6168], ["P", "8f", 0.218, 0.2168, 0.3677], ["O", "8f", 0.0398, 0.3775, 0.1204], ["O", "8f", 0.065, 0.1685, 0.7098], ["O", "8f", 0.0846, 0.2445, 0.9407], ["O", "8f", 0.0784, 0.1546, 0.5732], ["O", "8f", 0.1148, 0.2245, 0.3544], ["O", "8f", 0.2255, 0.3336, 0.2868], ["O", "8f", 0.2249, 0.0943, 0.5499], ["O", "8f", 0.2402, 0.4191, 0.1092]], "relaxed_in": "r²SCAN+U (U = 2.4 eV on Ni)", "starting_structure": "a calculated one from the Materials Project"}, "values": {"band_gap_eV": 4.77, "gap_type": "indirect, but nearly direct", "least_direct_gap_eV": 4.78, "sizes_of_the_largest_moments_within_atomic_spheres_μB": {"Ni": 1.73}}, "ground_state": {"method": "r²SCAN+U", "program": "dft", "energy_above_hull_meV_per_atom": 37, "band_gap_eV": 3.51, "magnetic_order": "antiferromagnetic"}, "notes_on_the_results": {"notes": ["The remaining notes are on the crystal's structure and ground state.", "The crystal's relaxation moved far from the starting structure."]}, "run_times": {"this_property": ["HSE06 single point with band energies (104 atoms, 4 k-points, bands at 1 k-point, spin-polarised): 1.9 min on 32 vCPUs (Intel Xeon)."]}}